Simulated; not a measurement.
{"formula": "CsRa2Nb3O10", "space_group": "P4/mmm", "property": "spin–orbit splittings at the band edges", "method": {"name": "r²SCAN with spin–orbit coupling", "program": "dft", "known_error": "In our tests on 11 semiconductors with no atom heavier than tellurium, r²SCAN's split-off energies were typically 5% under the measured ones (in Carrier and Wei, arXiv:cond-mat/0403409), while its gaps are usually too narrow, and its spin splittings have had only one test against measurement (Sakano et al., arXiv:1205.3005)."}, "notes": ["The bands, and so the gap, were made self-consistent with spin–orbit coupling, with no atom moved.", "The crystal has an inversion, which with time reversal keeps every level twofold, so no band's spins are split.", "The remaining notes are on the crystal's structure and ground state.", "Nearly all the compounds of Ra from which the hull is built are copies of like elements' compounds, so a missing competing phase is likelier than usual.", "The gap in r²SCAN is typically 20 to 30% too narrow, by our tests.", "With spin–orbit coupling a gap in r²SCAN is usually too narrow, so it needn't be nearer the real one than the gap without."], "values": {"r²SCAN_gap_without_the_coupling_eV": 1.96, "r²SCAN_gap_with_the_coupling_eV": 1.85, "valence_top_at": "A", "conduction_bottom_at": "Z", "valence_spin_splitting_meV": 0, "valence_spin_splitting_coefficient_α_eV_Å": 0, "conduction_spin_splitting_meV": 0, "conduction_spin_splitting_coefficient_α_eV_Å": 0}, "structure": {"cell": {"a": 3.983, "c": 16.223}, "sites": [["Cs", "1a", 0, 0, 0], ["Ra", "2g", 0, 0, 0.3557], ["Nb", "1d", 0.5, 0.5, 0.5], ["Nb", "2h", 0.5, 0.5, 0.2032], ["O", "2e", 0, 0.5, 0.5], ["O", "2h", 0.5, 0.5, 0.0955], ["O", "2h", 0.5, 0.5, 0.3785], ["O", "4i", 0, 0.5, 0.2281]], "relaxed_in": "r²SCAN", "starting_structure": "a guess, made by putting other elements into another crystal's structure, with its cell estimated from like compounds, by learned potentials and a fit to DFT's volumes"}, "ground_state": {"method": "r²SCAN", "program": "dft", "energy_above_hull_meV_per_atom": 9, "magnetic_order": "none"}, "notes_on_the_results": {"notes": ["Without the coupling, neither edge is a threefold level that lies clear of the other bands, so no split-off energy is given."]}, "run_times": {"this_property": ["r²SCAN+SOC single point with band energies (16 atoms, 32 k-points, with a search for the band edges over many further k-points): 4.4 min on 16 vCPUs (Intel Xeon)."]}}